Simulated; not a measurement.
{"formula": "KMo2O2(PO4)(P2O7)", "space_group": "C2/c", "property": "effective masses", "method": {"name": "r²SCAN+U without spin–orbit coupling or phonons, as the bare bands' conductivity masses, averaged over each edge's carriers at 300 K", "program": "The DFT code and BoltzTraP2 26.3.1"}, "notes": ["A carrier's mass is the harmonic mean over directions.", "The distance to the next band is the least at one k-point, among the states within 0.1 eV of the edge.", "A density-of-states mass is that of one band with both spins which would hold as many carriers.", "The moments are held in their order, which a real crystal may have lost at 300 K. Another order, even of nearly the same energy, can halve or double a heavy mass.", "Values are capped at 50 mₑ. A heavier mass is only rough, and the interpolation's noise can make it far too light.", "These masses can depend strongly on the U, and with the same U two codes differed by a quarter in one of our tests. Real carriers in such a crystal may hop as small polarons, which are left out.", "Coordinates of k are in the reciprocal axes of the conventional cell.", "The remaining notes are on the crystal's structure and ground state.", "The gap in r²SCAN+U may be too narrow, but a U on Mo or W can also open a gap in a crystal that is really a metal.", "r²SCAN+U can choose the wrong magnetic order, or give one to a crystal that really has none.", "A U can give moments to a compound with one d electron that really has none, as it does the metal SrVO₃, and VO₂, whose ions really pair."], "caution": "Some of these results are doubtful; see the notes after them.", "structure": {"cell": {"a": 10.799, "b": 14.078, "c": 8.886, "beta": 126.53}, "sites": [["K", "4c", 0.25, 0.25, 0], ["Mo", "8f", 0.2453, 0.0804, 0.671], ["P", "4e", 0, 0.9892, 0.25], ["P", "8f", 0.0572, 0.2955, 0.4391], ["O", "4e", 0, 0.2393, 0.25], ["O", "8f", 0.0522, 0.0515, 0.4188], ["O", "8f", 0.0872, 0.3429, 0.0986], ["O", "8f", 0.1255, 0.2258, 0.5965], ["O", "8f", 0.1337, 0.0746, 0.7926], ["O", "8f", 0.1713, 0.3701, 0.4655], ["O", "8f", 0.1748, 0.4732, 0.7698]], "relaxed_in": "r²SCAN+U (U = 2.7 eV on Mo)", "starting_structure": "a measured one from the Crystallography Open Database"}, "values": {"electron_mass_mₑ": 14, "electron_masses_by_direction_mₑ": {"at 5° from the normal to the ab plane": 7.5, "at 5° from a": 16, "along b": "over 50"}, "electron_density_of_states_mass_mₑ": 8.2, "effective_density_of_conduction_states_at_300_K_per_cm3": 5.9e+20, "conduction_bottom_at": "zone-boundary point k = (0.5, 0.5, 0)", "distance_to_the_next_conduction_band_of_its_spin_eV": 0.0, "distance_to_the_conduction_bottom_of_the_other_spin_eV": 0.44, "hole_mass_mₑ": 4.9, "hole_masses_by_direction_mₑ": {"at 18° from c": 3.3, "at 18° from the normal to the bc plane": 5.0, "along b": 8.7}, "hole_density_of_states_mass_mₑ": 2.6, "effective_density_of_valence_states_at_300_K_per_cm3": 1e+20, "valence_top_at": "Γ", "distance_to_the_next_valence_band_of_its_spin_eV": 0.12, "distance_to_the_valence_top_of_the_other_spin_eV": 1.23}, "ground_state": {"method": "r²SCAN+U", "program": "dft", "energy_above_hull_meV_per_atom": 0, "magnetic_order": "ferromagnetic", "kind_of_order_is_decided_in_this_method": false}, "notes_on_the_results": {"notes": ["Electrons, whose edge lies at the zone-boundary point k = (0.5, 0.5, 0): 7.52 mₑ at 5° from the normal to the ab plane, 16.2 at 5° from a and 68 along b, with a harmonic mean of 14.3. Their density-of-states mass, that of one band with both spins which would hold as many carriers as all their valleys do, is 8.23 mₑ. At the edge's own wavevector, the next band of its spin lies 0.05 eV higher. Among the states within 0.1 eV of the edge, that vertical distance falls to zero. The other spin's edge lies about 0.44 eV higher.", "HSE06 puts the conduction bottom at zone-boundary point k = (0, 1, 0), so the electrons' masses may differ from these.", "The remaining notes are on the crystal's structure and ground state.", "The magnetic order is undecided, since the lowest states are too close to rank with confidence.", "The gap depends on the order: in r²SCAN+U and on the same k-points, another state, with opposed spins and no net moment, has a gap that is 0.13 eV wider."], "on_the_method": {"known_error": "We have no test on magnets or on bands as narrow as its electrons' and holes', whose masses depend strongly on the functional and the U, and whose real carriers often hop as small polarons."}}, "run_times": {"this_property": ["r²SCAN+U single point with band energies, 6 runs (38 atoms, 96 k-points, spin-polarised): from 39 s (bands at 1 k-point) to 4.2 min (bands at 320 k-points) on 16 vCPUs (AMD EPYC), summing to 14 min.", "BoltzTraP2, band interpolation and Boltzmann transport (38 atoms, 13 bands, 320 irreducible k-points): 5 s on 4 vCPUs (Intel Xeon).", "Together these used 3.6 vCPU-hours."]}}